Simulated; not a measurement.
{"formula": "K2AuSb", "space_group": "Cmcm", "property": "surface energy and band edges", "of": {"face": "(1 0 0)", "termination": "K, with AuSb at 1.77 Å beneath it as cut"}, "method": {"name": "r²SCAN+rVV10 on a slab, with HSE06 for the band edges that are marked so", "program": "dft", "known_error": "In our tests on ten faces, ionisation energies were on average 0.4 eV off in HSE06 and 0.8 in r²SCAN, and up to 1.1 and 1.7 too low (MgO), and seven faces' affinities 0.3 and 0.4 eV off on average, and up to 0.9 and 1.2; the surface energy is untested."}, "notes": ["The slab is bare and stoichiometric. A learned potential (PET-OMat) chose its cut and starting positions, from which r²SCAN+rVV10 relaxed it, with its middle held. A reconstruction may have been missed.", "The values leave out spin–orbit coupling.", "The remaining notes are on the crystal's structure and ground state.", "Without spin–orbit coupling, a narrow gap in r²SCAN+rVV10 of a compound of Sb, Te, Hg or Tl can be too wide as well as too narrow."], "structure": {"cell": {"a": 10.383, "b": 7.841, "c": 6.458}, "sites": [["K", "8g", 0.1701, 0.3329, 0.25], ["Au", "4a", 0, 0, 0], ["Sb", "4c", 0, 0.7308, 0.25]], "relaxed_in": "r²SCAN+rVV10", "starting_structure": "a calculated one from the Materials Project", "slab": {"atoms": 32, "thickness_A": 20.8, "surface_cell": {"a": 6.46, "b": 7.84, "gamma": 90.0}}}, "values": {"surface_energy_J_per_m2": 0.3, "ionisation_energy_eV": 2.05, "electron_affinity_eV": 0.86, "ionisation_energy_hse06_eV": 2.2, "electron_affinity_hse06_eV": 0.73, "gap_at_face_eV": 1.19, "tensile_surface_stress_averaged_over_directions_N_per_m": 0.4, "outer_atoms_move_out_from_slab_middle_A": {"K": -0.08}}, "ground_state": {"method": "r²SCAN+rVV10", "program": "dft", "energy_above_hull_meV_per_atom": 0, "magnetic_order": "none"}, "notes_on_the_results": {"notes": ["The cut breaks 7.9 K–Sb (3.52 Å) bonds per nm², besides 15.8 K–Au (4.01 Å) and 15.8 K–K (3.86 to 4.26 Å) contacts, for the two new faces together."]}, "run_times": {"this_property": ["The learned potential PET-OMat, first guess at the structure, which DFT may not use (8 atoms): 12 s on 4 vCPUs (AMD EPYC).", "The learned potential PET-OMat, screening and relaxations of candidate slabs, 3 runs (at most 128 atoms): from 50 s (1 face) to 6.8 min (14 faces) on 16 vCPUs (AMD EPYC), summing to 8.5 min.", "r²SCAN+rVV10 relaxation in a fixed cell, 8 runs (cell with vacuum): from 10 s (24 atoms, 9 k-points, 4 steps) to 68 s (48 atoms, 8 k-points, 7 steps) on 16 vCPUs, summing to 3.9 min.", "r²SCAN+rVV10 single point, 8 runs: from 9 s (8 atoms, 4×4×4 k-mesh) to 36 s (24 atoms, 12 k-points, cell with vacuum) on 4 vCPUs (AMD EPYC), summing to 2.7 min.", "r²SCAN+rVV10 single point, 8 runs (cell with vacuum): from 13 s (32 atoms, 6 k-points) to 36 s (48 atoms, 8 k-points) on 16 vCPUs, summing to 3.0 min.", "r²SCAN+rVV10 single point with band energies, 4 runs (cell with vacuum): from 34 s (32 atoms, 12 k-points, bands at 16 k-points) to 69 s (32 atoms, 16 k-points, bands at 16 k-points) on 16 vCPUs, summing to 3.7 min.", "r²SCAN+rVV10 single point with band energies, 2 runs (8 atoms, bands at 1 k-point): 7 s (32 k-points) and 8 s (64 k-points) on 4 vCPUs (AMD EPYC).", "HSE06 single point with band energies (8 atoms, 64 k-points, bands at 1 k-point): 28 s on 16 vCPUs (AMD EPYC).", "HSE06 single point, 4 runs (cell with vacuum): from 27 s (24 atoms, 4 k-points) to 2.4 min (32 atoms, 6 k-points) on 16 vCPUs, summing to 3.9 min.", "Together these used 6.5 vCPU-hours.", "These runs were for 4 cuts of its faces together."]}}